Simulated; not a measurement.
{"formula": "Zr2Zn2InAl", "space_group": "P-6m2", "property": "relaxed structure and formation energy", "method": {"name": "r²SCAN", "program": "dft", "known_error": "On alloys and other crystals with few anions or none in our tests, it missed measured formation enthalpies by 0.05 eV per atom and volumes by 1.5% on average. Its competing phases and elements may have used any of our builds. Put on one zero, their energies agreed within 0.13 meV per atom in nine of ten, but about one magnetic run in fifty ended in another state."}, "notes": ["A learned potential took the relaxation's first steps, and DFT finished it. No distortion of lower symmetry was looked for, except any that an order of spins or orbitals brings, so the crystal may be unstable against one.", "The hull is built from a list of measured and predicted phases of these elements, in the same method. Most of those were relaxed by a learned potential and then loosely by DFT, which in a few left the potential's cell as it was.", "In our tests the cohesive energies of 22 transition metals missed by 0.4 eV per atom on average, and a compound carries its elements' errors in proportion.", "The states at the Fermi level are averaged over about 0.1 eV.", "A label such as Zn1 counts that element's sites, in the structure's order.", "Our list of phases has no other structure of this formula, so none was compared."], "values": {"formation_energy_eV_per_atom": -0.419, "energy_above_hull_meV_per_atom": 34, "cohesive_energy_eV_per_atom": 3.81, "band_gap_eV": 0.0, "states_at_fermi_level_per_eV_per_atom": 0.34, "unenhanced_sommerfeld_coefficient_mJ_per_K2_per_mol_of_atoms": 0.8, "density_g_per_cm3": 6.82, "volume_Å3_per_atom": 18.47, "magnetic_order": "none", "dimensions_of_bonding": 3, "is_polar": false, "nearest_neighbours_Å": {"Zn–Al": 2.56, "Zn–In": 2.56, "Zr–Zn": 3.0}, "neighbours": {"Zr": "6 Zn (3 at 3.00 and 3 at 3.07 Å), 3 Al at 3.00 Å, 3 In at 3.07 Å and 2 Zr at 3.12 and 3.36 Å", "Zn1": "3 Al at 2.56 Å, 6 Zr at 3.00 Å and 2 In at 3.24 Å", "Zn2": "3 In at 2.56 Å, 6 Zr at 3.07 Å and 2 Al at 3.24 Å", "In": "5 Zn (3 at 2.56 and 2 at 3.24 Å) and 6 Zr at 3.07 Å", "Al": "5 Zn (3 at 2.56 and 2 at 3.24 Å) and 6 Zr at 3.00 Å"}, "lowest_mixture_of_other_formulas": [{"formula": "ZrZnAl", "space_group": "Imma", "share_of_atoms": 0.5, "formation_energy_eV_per_atom": -0.517, "structure_is_by_analogy": true}, {"formula": "Zr2In3", "space_group": "P4/m", "share_of_atoms": 0.185, "formation_energy_eV_per_atom": -0.42, "structure_is_from": "Alexandria"}, {"formula": "ZrZn2", "space_group": "Fd-3m", "share_of_atoms": 0.167, "formation_energy_eV_per_atom": -0.374, "structure_is_from": "the Materials Project"}, {"formula": "Zr2Zn3In3", "space_group": "Pmmm", "share_of_atoms": 0.148, "formation_energy_eV_per_atom": -0.371, "structure_is_by_analogy": true}], "energy_above_that_mixture_meV_per_atom": 34}, "structure": {"cell": {"a": 4.441, "c": 6.487}, "sites": [["Zr", "2g", 0, 0, 0.2407], ["Zn", "1c", "1/3", "2/3", 0], ["Zn", "1f", "2/3", "1/3", 0.5], ["In", "1d", "1/3", "2/3", 0.5], ["Al", "1e", "2/3", "1/3", 0]], "relaxed_in": "r²SCAN", "before_relaxation": {"source": "a calculated one from the Open Quantum Materials Database", "space_group": "P-6m2", "cell": {"a": 4.474, "c": 6.489}, "sites": [["Zr", "2g", 0, 0, 0.24], ["Zn", "1c", "1/3", "2/3", 0], ["Zn", "1f", "2/3", "1/3", 0.5], ["In", "1d", "1/3", "2/3", 0.5], ["Al", "1e", "2/3", "1/3", 0]]}}, "notes_on_the_results": {"notes": ["The formation energy is relative to ω-Zr (lower in r²SCAN than its usual form), hcp Zn, tetragonal In and fcc Al.", "No lower state came from starting with parallel spins."]}, "run_times": {"relaxation_and_ground_state": ["The learned potential PET-MAD, first guess at the structure, which DFT may not use (6 atoms): 16 s on 4 vCPUs (AMD EPYC).", "r²SCAN single point, 5 runs (6 atoms): from 10 s (100 k-points, spin-polarised) to 15 s (384 k-points, spin-polarised, light settings) on 4 vCPUs (AMD EPYC), summing to 61 s.", "r²SCAN relaxation (6 atoms, 486 k-points, 4 steps): 19 s on 4 vCPUs (AMD EPYC).", "r²SCAN single point with band energies (6 atoms, 486 k-points, bands at 174 k-points): 16 s on 4 vCPUs (AMD EPYC).", "Together these used 7.5 vCPU-minutes."]}}